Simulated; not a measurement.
{"formula": "BiAuSeS", "space_group": "R3m", "property": "Pockels effect", "method": {"name": "r²SCAN perturbation theory for χ⁽²⁾, the Raman tensors and the Born charges, and r²SCAN+rVV10 finite displacements for the vibrations at Γ, in a clamped cell at 0 K and at low optical frequency", "program": "The DFT code for χ⁽²⁾, the Raman tensors and the refractive indices for the vibrations, the Born charges and the clamped permittivity for the crystal's structure, with our own scripts for combining those by Veithen, Gonze and Ghosez's formula", "known_error": "In our tests on three crystals whose gaps in r²SCAN are under 1.5 eV, CdSe's r was 0.9 times the measured one, GaAs's 1.4 times, and CuCl's had the wrong sign."}, "notes": ["r is in Voigt's notation, with x along a and z along c. Symmetry gives the entries that aren't listed, and all change sign in the inverted crystal.", "Each largest value is over all polarisations of the light and directions of the field. The field's sense, which isn't given, is the one that makes r positive, and its parts' signs follow that.", "A field E changes the refractive index n by −n³rE/2.", "If spin–orbit coupling, which this response leaves out, makes the real gap narrower than r²SCAN's is without it, the electrons' response is probably larger, and if it closes or inverts the gap these values don't hold.", "Where a cation has a lone pair, as Pb, Bi and Sn can, r²SCAN can greatly overstate the polar distortion, as it did in PbTiO₃ and Sn₂P₂S₆.", "The tests that give the known error had no compound of Bi.", "The remaining notes are on the crystal's structure and ground state.", "Without spin–orbit coupling, the gap in r²SCAN+rVV10 of a compound of Pb, Bi or Po can be far wider than the real one, as it is in PbTe and Bi₂Te₃.", "With spin–orbit coupling a gap in r²SCAN+rVV10 is usually too narrow, so it needn't be nearer the real one than the gap without."], "values": {"largest_r_pm_per_V": 0.81, "largest_n3r_pm_per_V": 23.2, "largest_n3r_over_the_permittivity_along_the_field_pm_per_V": 1.1, "of_the_largest_r": {"light_polarised": "at θ = 83° from z and φ = 30° from x", "field": "at θ = 67° from z and φ = −150° from x", "electrons_part_pm_per_V": -0.57, "ions_part_pm_per_V": 1.38, "clamped_permittivity_along_the_field": 34.7, "vibrations_that_give_most": [{"frequency_cm-1": 37, "part_pm_per_V": 0.83, "kinetic_energy": "57% on Au and 42% on Bi"}, {"frequency_cm-1": 126, "part_pm_per_V": 0.44, "kinetic_energy": "81% on Se and 15% on Bi"}]}, "of_the_largest_n3r_over_the_permittivity": {"light_polarised": "at θ = 87° from z and φ = 30° from x", "field": "at θ = 17° from z and φ = −150° from x", "refractive_index": 3.052, "r_pm_per_V": 0.53, "electrons_part_pm_per_V": -0.24, "ions_part_pm_per_V": 0.77, "clamped_permittivity_along_the_field": 13.7, "vibrations_that_give_most": [{"frequency_cm-1": 37, "part_pm_per_V": 0.26, "kinetic_energy": "57% on Au and 42% on Bi"}, {"frequency_cm-1": 125, "part_pm_per_V": 0.26, "kinetic_energy": "57% on Bi and 39% on Au"}]}, "r_pm_per_V": {"r22": -0.73, "r13": -0.32, "r51": 0.11, "r33": 0.08}, "electrons_parts_pm_per_V": {"r22": 0.62, "r13": 0.06, "r51": 0.06, "r33": 0.03}, "ions_parts_pm_per_V": {"r22": -1.35, "r13": -0.39, "r51": 0.05, "r33": 0.06}, "refractive_indices_for_light_polarised": {"across c": 3.052, "along c": 3.153}}, "structure": {"cell": {"a": 4.242, "c": 22.924}, "sites": [["Bi", "3a", 0, 0, 0], ["Au", "3a", 0, 0, 0.4933], ["Se", "3a", 0, 0, 0.5974], ["S", "3a", 0, 0, 0.3946]], "relaxed_in": "r²SCAN+rVV10", "starting_structure": "a calculated one from the Alexandria database"}, "ground_state": {"method": "r²SCAN+rVV10", "program": "dft", "energy_above_hull_meV_per_atom": 126, "magnetic_order": "none"}, "notes_on_the_results": {"notes": ["The electrons' response keeps r²SCAN's own gap, which is about 1.1 eV on its k-mesh, though a mesh can miss the band edges. The cell is clamped, as above its acoustic resonances, so the part that a piezoelectric strain adds is left out.", "The product n³r is largest for about the same light and field as r.", "The structure was relaxed with older ones. The vibrations and the Born charges have the older ones too."]}, "run_times": {"this_property": ["r²SCAN+rVV10 finite-difference Γ-point phonons with their ground state (4 atoms, 196 k-points): 25 s on 16 vCPUs (Intel Xeon).", "r²SCAN DFPT permittivity and Born charges with their ground state (4 atoms, 196 k-points, further k-points of its own for the field's response): 42 s on 4 vCPUs (AMD EPYC).", "r²SCAN DFPT Raman tensors and χ⁽²⁾ with their ground state (4 atoms, 81 k-points, further k-points of its own for the field's response): 2.7 min on 16 vCPUs (Intel Xeon).", "Together these used 53 vCPU-minutes."]}}